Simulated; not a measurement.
{"formula": "In2GaF5", "space_group": "P4/mmm", "property": "orbital make-up of the electronic states", "method": {"name": "r²SCAN, with Löwdin's projections of the states", "program": "our DFT code", "known_error": "In our tests on 61 crystals, our DFT code and VASP agreed within 0.05 eV on a centre and 1 point on a share nine times in ten, but another choice of orbitals often changes a share by 10 to 60% of itself, and typically moves a centre by 0.1 eV, or by 0.3 for an early metal's d and 0.7 for a metal's p."}, "notes": ["Our DFT code projects the states on free atoms' orbitals, made orthogonal by Löwdin's method, and our own script averages over energy, so counts and shares are approximate.", "A shell's centre is the mean energy of the middle 80% of its filled states, over all its element's atoms, and its marks are the means around their 10% and 90% points. Its count includes its share of the bonds, so a formally empty shell has one too.", "What a shell has below the lowest energy that is counted, as in the 2s bands of N, O and F, is left out, so its count can be short.", "Energies are from the valence-band top, and states are counted down to −12 eV, or −17 for In 5s and Ga 4s. A shell may have gaps between its marks, so its centre is a mean and needn't be a level. Weight in a distant band can pull a mark far out, and the centre too.", "The shares of the highest filled and the lowest empty state are means over any states that are degenerate with them. Those within 0.3 eV can differ, since a flatter band nearby can outweigh that state.", "The rest of the states lies in shells that aren't named, such as most elements' outer s, or in no orbital, as between the atoms.", "These states are calculated without spin–orbit coupling, which would split In 5p.", "The remaining notes are on the crystal's structure and ground state.", "The gap of a halide in r²SCAN is typically 25 to 35% too narrow, by our tests."], "caution": "The crystal's structure or ground state is in some doubt; see the notes after the results.", "structure": {"cell": {"a": 6.175, "c": 3.893}, "sites": [["In", "2e", 0, 0.5, 0.5], ["Ga", "1a", 0, 0, 0], ["F", "1b", 0, 0, 0.5], ["F", "4j", 0.2143, 0.2143, 0]], "relaxed_in": "r²SCAN", "starting_structure": "a calculated one, made by putting other elements into a structure from the Materials Project or the Crystallography Open Database and relaxing it with the learned potential PET-OMat"}, "values": {"filled_shells": {"In 5s": {"electrons_per_atom": 1.8, "centre_eV": -1.27, "lower_mark_eV": -4.7, "upper_mark_eV": -0.3}, "In 5p": {"electrons_per_atom": 0.4, "centre_eV": -3.73, "lower_mark_eV": -5.0, "upper_mark_eV": -1.2}, "Ga 4s": {"electrons_per_atom": 0.4, "centre_eV": -7.31, "lower_mark_eV": -8.0, "upper_mark_eV": -5.3}, "Ga 4p": {"electrons_per_atom": 0.6, "centre_eV": -5.3, "lower_mark_eV": -7.0, "upper_mark_eV": -3.4}, "F 2p": {"electrons_per_atom": 5.6, "centre_eV": -3.9, "lower_mark_eV": -5.8, "upper_mark_eV": -2.7}}, "shares_within_0.3_eV_of_the_valence_band_top_percent": {"In 5s": 73, "F 2p": 25, "In 5p": 1, "the rest": 1}, "shares_within_0.3_eV_of_the_conduction_band_bottom_percent": {"In 5p": 87, "F 2p": 6, "In 5s": 1, "the rest": 6}, "shares_of_the_highest_filled_state_percent": {"In 5s": 72, "F 2p": 28, "the rest": 1}, "shares_of_the_lowest_empty_state_percent": {"In 5p": 87, "F 2p": 7, "the rest": 6}}, "ground_state": {"method": "r²SCAN", "program": "our DFT code", "energy_above_hull_meV_per_atom": 77, "magnetic_order": "none"}, "notes_on_the_results": {"notes": ["The remaining notes are on the crystal's structure and ground state.", "Another structure of this formula, one from Alexandria in space group C2/c, lies 55 meV per atom below the crystal."]}, "run_times": {"this_property": ["Our DFT code, r²SCAN single point with density of states (8 atoms, 112 k-points, 1,134-point k-mesh for the density of states): 7 s on 16 vCPUs (AMD EPYC)."]}}